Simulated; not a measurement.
{"formula": "AgAlS2", "space_group": "I-42d", "property": "surface energy and band edges", "of": {"face": "(1 0 2)", "termination": "S, with Ag2Al2S2 at 0.17 Å beneath it as cut"}, "method": {"name": "r²SCAN on a slab, with HSE06 for the band edges that are marked so", "program": "dft", "known_error": "In our tests on ten faces, ionisation energies were on average 0.4 eV off in HSE06 and 0.8 in r²SCAN, and up to 1.1 and 1.7 too low (MgO), and seven faces' affinities 0.3 and 0.4 eV off on average, and up to 0.9 and 1.2; the surface energy is untested."}, "notes": ["The band edges are the crystal's own, and leave out the face's states in the gap.", "The cut breaks 4.5 Ag–S (2.57 Å) and 4.5 Al–S (2.26 Å) bonds per nm², for the two new faces together.", "The slab is bare and stoichiometric. A learned potential (PET-OMat) chose its cut and starting positions, from which r²SCAN relaxed it, with its middle held. A reconstruction may have been missed.", "The remaining notes are on the crystal's structure and ground state.", "r²SCAN puts Cu's and Ag's filled d levels too high, so such a compound's gap is typically 0.6 to 1.1 eV too narrow, and can close."], "structure": {"cell": {"a": 5.73, "c": 10.345}, "sites": [["Ag", "4a", 0, 0, 0], ["Al", "4b", 0, 0, 0.5], ["S", "8d", 0.2952, 0.25, 0.125]], "relaxed_in": "r²SCAN", "starting_structure": "a calculated one from the Open Quantum Materials Database", "slab": {"atoms": 72, "thickness_A": 17.3, "surface_cell": {"a": 5.73, "b": 15.44, "gamma": 90.0}}}, "values": {"surface_energy_J_per_m2": 0.62, "ionisation_energy_eV": 6.42, "electron_affinity_eV": 3.91, "ionisation_energy_hse06_eV": 6.93, "electron_affinity_hse06_eV": 3.77, "gap_at_face_eV": 1.89, "filled_surface_states_above_valence_top_eV": 0.62, "tensile_surface_stress_averaged_over_directions_N_per_m": 0.3, "outer_atoms_move_out_from_slab_middle_A": {"S": 0.36}}, "ground_state": {"method": "r²SCAN", "program": "dft", "energy_above_hull_meV_per_atom": 0, "magnetic_order": "none"}, "notes_on_the_results": {"notes": ["The remaining notes are on the crystal's structure and ground state.", "The crystal's relaxation began in space group Cc with 8 atoms in the primitive cell, and ended within 0.03 Å of the higher symmetry of space group I-42d."]}, "run_times": {"this_property": ["The learned potential PET-OMat, first guess at the structure, which DFT may not use (8 atoms): 10 s on 4 vCPUs (AMD EPYC).", "The learned potential PET-OMat, screening and relaxations of candidate slabs, 3 runs (at most 128 atoms): from 70 s (1 face) to 5.3 min (13 faces) on 16 vCPUs, summing to 7.7 min.", "r²SCAN single point, 8 runs (cell with vacuum): from 9 s (24 atoms, 16 k-points) to 39 s (72 atoms, 8 k-points) on 16 vCPUs (AMD EPYC), summing to 2.6 min.", "r²SCAN single point, 5 runs: from 12 s (8 atoms, 96 k-points) to 26 s (24 atoms, 6 k-points, cell with vacuum) on 4 vCPUs, summing to 90 s.", "r²SCAN relaxation in a fixed cell, 6 runs (cell with vacuum): from 14 s (32 atoms, 9 k-points, 4 steps) to 59 s (72 atoms, 6 k-points, 6 steps) on 16 vCPUs (AMD EPYC), summing to 2.9 min.", "r²SCAN single point with band energies, 3 runs (cell with vacuum): from 43 s (32 atoms, 16 k-points, bands at 29 k-points) to 2.0 min (72 atoms, 8 k-points, bands at 22 k-points) on 16 vCPUs (AMD EPYC), summing to 3.5 min.", "r²SCAN single point with band energies, 2 runs (8 atoms, bands at 1 k-point): 12 s (48 k-points) and 14 s (60 k-points) on 4 vCPUs (AMD EPYC).", "HSE06 single point with band energies (8 atoms, 60 k-points, bands at 3 k-points): 15 s on 16 vCPUs (AMD EPYC).", "HSE06 single point, 3 runs (cell with vacuum): from 20 s (24 atoms, 4 k-points) to 99 s (48 atoms, 3 k-points) on 16 vCPUs (AMD EPYC), summing to 2.6 min.", "Together these used 5.3 vCPU-hours.", "These runs were for 3 cuts of its faces together."]}}